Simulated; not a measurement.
{"formula": "ZnAlSbTe", "space_group": "R3m", "property": "point defect", "of": {"defect": "Si on Al's site"}, "method": {"name": "DD-RSH-CAM supercell at one k-point, with the atoms held where r²SCAN+rVV10 left them after a search in PBEsol, and corrected for its size", "program": "VASP 6.6.1, with our DFT code for the band gap and the permittivities, and pydefect 0.10.1 for the correction", "known_error": "Seventeen donors' levels were 0.19 eV from measured ones on average, but the six deeper than 0.1 eV were 0.4 off and the worst 1.7."}, "notes": ["Charges from +1 to −3 were calculated, in a supercell of 48 atoms whose images lie 11.5 Å apart. There, at one mean-value k-point, away from Γ, VASP relaxed 21 defect structures with PBEsol, and then, with r²SCAN+rVV10, the best at each charge that the defect held. A relaxation stops, often at its first step in the second functional, once it is predicted to gain under 4 meV more in the first or 8 meV in the second, and that gain is counted. One that runs out of steps may have up to 50 meV left. The size correction (after Kumagai and Oba) uses a static permittivity of 11.0 to 11.2 by axis.", "VASP then ran DD-RSH-CAM on four of the defect's structures and on the perfect cell, with the atoms held. Those are the states that were stable in r²SCAN or might become so, and the hybrid hasn't tested any other charge. The valence-band top is the perfect cell's highest level, moved by r²SCAN's step from its k-point to the true top, and the gap of 2.3 eV is DD-RSH-CAM's by our DFT code. These values leave out spin–orbit coupling, which narrows the ground state's gap by 0.22 eV. DD-RSH-CAM's share of exact exchange falls from 100% at short range to 11% at long range, which is the inverse of the crystal's electronic permittivity, and is half way between at 0.4 Å.", "Only the nearest neighbours are listed, so longer bonds may be left out.", "The remaining notes are on the crystal's structure and ground state.", "The gap in r²SCAN+rVV10 is typically 20 to 30% too narrow, by our tests.", "With spin–orbit coupling a gap in r²SCAN+rVV10 is usually too narrow, so it needn't be nearer the real one than the gap without."], "values": {"host_band_gap_eV": 2.28, "stable_charges": [1, -1], "further_charges_may_be_stable": true, "transition_levels": [{"charges": "+1/-1", "above_valence_band_eV": 1.77, "below_conduction_band_eV": 0.51}]}, "structure": {"cell": {"a": 4.33, "c": 21.197}, "sites": [["Zn", "3a", 0, 0, 0], ["Al", "3a", 0, 0, 0.4969], ["Sb", "3a", 0, 0, 0.1229], ["Te", "3a", 0, 0, 0.6225]], "relaxed_in": "r²SCAN+rVV10", "starting_structure": "a calculated one from the Alexandria database"}, "ground_state": {"method": "r²SCAN+rVV10", "program": "our DFT code", "energy_above_hull_meV_per_atom": 9, "magnetic_order": "none"}, "notes_on_the_results": {"notes": ["As the Fermi level rises through the gap, the defect's charge goes from +1 to −1. (+1/−1) lies 1.77 eV above the valence-band top and 0.51 eV below the conduction-band bottom. It takes more than one electron at once, but there the charge 0 lies 0.01 eV higher, so near that a negative U isn't shown.", "Counting from the valence-band top, the study from r²SCAN+rVV10's energies, in HSE06's gap of 2.1 eV, has (+1/0) at 1.57 eV; (0/−1) at 1.58 eV. That puts (+1/0) 0.48 eV and (0/−1) 0.47 eV below HSE06's conduction-band bottom.", "At a charge of +1, it has 3 Sb at 2.61 Å and 1 Te at 2.60 Å, where Al had 3 Sb at 2.64 Å and 1 Te at 2.66 Å. At a charge of −1, it has 3 Sb at 2.63 Å and 3 Zn at 3.08 to 3.14 Å, where Al had 3 Sb at 2.64 Å and 1 Te at 2.66 Å (of which 1 Te is now 4.11 Å away), and lies 1.6 Å off the site."]}, "run_times": {"this_property": ["Our DFT code, r²SCAN DFPT permittivity and Born charges with their ground state (4 atoms, 196 k-points, further k-points of its own for the field's response): 53 s on 4 vCPUs (AMD EPYC 9R45).", "Our DFT code, RPA@r²SCAN dielectric matrix at one q-point with its ground state (4 atoms, 4 k-points, 1,030 empty bands, 150 eV screening cutoff): 4 s on 16 vCPUs (AMD EPYC).", "Our DFT code, DD-RSH-CAM single point (4 atoms, 108 k-points): 11 s on 16 vCPUs (AMD EPYC).", "Our DFT code, r²SCAN single point, 2 runs (4 atoms): 4 s (108 k-points) and 7 s (392 k-points) on 4 vCPUs (Intel Xeon 6975P-C).", "Our DFT code, r²SCAN single point with band energies, 3 runs (4 atoms): from 6 s (196 k-points, bands at 4 k-points) to 7 s (108 k-points, bands at 9 k-points) on 4 vCPUs, summing to 20 s.", "Our DFT code, HSE06 single point (4 atoms, 108 k-points): 27 s on 16 vCPUs (AMD EPYC).", "Our DFT code, r²SCAN DFPT Γ-point phonons, permittivity and Born charges with their ground state (4 atoms, 196 k-points, further k-points of its own for the field's response): 30 s on 16 vCPUs (AMD EPYC).", "pydefect, finite-size charge corrections, 30 runs: 2 to 3 s each on 4 vCPUs, summing to 69 s.", "Its runs, timed or not, include those on the perfect crystal, and the semilocal search for the defect's structures."]}}